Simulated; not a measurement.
{"formula": "Ti10AuSb5", "space_group": "I422", "property": "optical response and colour of a metal", "method": {"name": "r²SCAN", "program": "dft", "known_error": "In our tests on 21 metals, its reflectance near 633 nm missed the measured one by 4 percentage points in the median, but by 19 to 28 in copper, TiN and AuAl₂, and in an earlier test by 38 in VN."}, "notes": ["The spectrum is that of independent particles, without local fields or spin–orbit coupling. The free electrons' damping isn't calculated, but taken as 0.1 eV. The transitions between bands are smeared by 0.1 eV, and their lifetimes, which would smooth peaks and dips, are left out.", "A reflectance is a flat surface's at normal incidence, and the colour is that of its mirror reflection in daylight. They and ε are means over polarisations. The film is free-standing and has that mean ε, and the sunlight is AM1.5G. The sphere is far smaller than the wavelength, and a value for a range is a mean over photon energy. The dip is the lowest clear local minimum from 390 to 750 nm, and its place is only rough.", "The lowest plasmon is taken as the first energy at which ε₁ rises through zero with an ε₂ under 2, or under 5 if that zero is sharp. The strongest peak of energy loss can lie far higher. Over 8 eV ε₁ often grazes zero, so the plasmon can be many eV wide, and another zero could have counted. Its energy hasn't been tested against measurement."], "structure": {"cell": {"a": 10.498, "c": 5.317}, "sites": [["Ti", "4c", 0, 0.5, 0], ["Ti", "16k", 0.0768, 0.2262, 0.7479], ["Au", "2a", 0, 0, 0], ["Sb", "2b", 0, 0, 0.5], ["Sb", "8j", 0.3365, 0.8365, 0.25]], "relaxed_in": "r²SCAN", "starting_structure": "a guess, made by putting other elements into another crystal's structure, and relaxing or resizing it with learned potentials"}, "values": {"unscreened_plasma_energy_of_free_electrons_eV": 1.9, "least_unscreened_plasma_energy_over_polarisations_eV": 1.16, "polarisation_of_plasmon_and_onset": "along c", "lowest_plasmon_eV": 17.45, "interband_onset_eV": null, "reflectance_percent": {"450 nm": 39, "550 nm": 40, "633 nm": 48, "650 nm": 50}, "permittivity_at_633_nm": {"ε1": -0.54, "ε2": 14}, "dip_in_reflectance": {"wavelength_nm": 460, "reflectance_percent": 39}, "interband_ε2": {"0.5 eV": 66, "0.75 eV": 50, "1 eV": 37, "1.25 eV": 32, "1.5 eV": 22, "2 eV": 13, "3 eV": 14, "5 eV": 10}, "plasmonic_quality_−ε1/ε2_at_633_nm": 0.04, "colour_CIELAB": {"L*": 71, "a*": 5, "b*": 2, "C*": 6}, "sunlight_absorbed_by_an_opaque_piece_percent": 47, "daylight_through_a_10_nm_film_percent": 36, "width_of_hyperbolic_range_eV": 0.0, "absorption_of_a_small_sphere_in_water_um2_per_um3": {"400 to 700 nm": 16, "700 to 1350 nm": 5.9}, "mean_interband_ε2_from_800_to_2500_nm": 40}, "ground_state": {"method": "r²SCAN", "program": "dft", "energy_above_hull_meV_per_atom": 0, "magnetic_order": "none"}, "notes_on_the_results": {"notes": ["The free electrons' plasma energy is 1.90 eV (1.2 across c and 2.9 along c). The plasmon is given for light polarised along c, where the crystal conducts best. That polarisation's ε₁ first rises through zero at 2.12 eV, but with an ε₂ of 12 that is too damped to count as a plasmon. The lowest zero that is sharp, or has little loss, is the plasmon at 17.45 eV.", "Up to 8 eV, the mean ε₂ of the transitions between bands has a local peak of 14 at 3.0 eV. For light polarised along c, the ε₂ of the transitions between bands is already over 1 at 0.3 eV, the lowest energy that is looked at, so no onset is given. A clear window, in which it stays under 1 just above the plasmon, is looked for only where the plasmon lies under 5 eV.", "The absorption of a small sphere of it in water has no strong, clear peak between 0.5 and 5 eV, but rises to 45 μm² per μm³ by 5 eV. The sphere's plasmon needs ε₁ near −3.5 and a small ε₂.", "From 5.30 eV to 6.24 eV, ε₁ is negative for one polarisation and positive for another, and that is the widest of several such stretches. But to count as hyperbolic it has to be larger in size than ε₂ in both, and no such range is 0.05 eV wide. Within that stretch it comes nearest at 6.02 eV, where ε is 1.6 + 11i across c and −1.4 + 9.8i along c."]}, "run_times": {"this_property": ["r²SCAN single point with independent-particle optics (16 atoms, 256 k-points, 128-point k-mesh for the optics, 244 bands, k·p interpolation between the k-points): 3.8 min on 4 vCPUs (AMD EPYC)."]}}